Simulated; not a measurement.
{"formula": "Ca3Mg3In2", "space_group": "P-62m", "property": "Bader charges", "method": {"name": "r²SCAN, with Bader's analysis of the density", "program": "our DFT code", "known_error": "In our tests on over 100 crystals, our DFT code's and VASP's mean charges of an element differed by 0.01 e in the median, and by about 0.3 e at most, in perchlorates, where our DFT code's match a calculation with all the electrons."}, "notes": ["A Bader charge is not an oxidation state: in a salt it's usually smaller, and in an alloy it also counts how the atoms share the space.", "Our own script averages the atoms' charges, and gives any maximum of the density on a bond between two like atoms of a non-metal or metalloid to those atoms.", "Electrons between the atoms, as in an electride, count as an atom's unless the density has a maximum there."], "caution": "The crystal's structure or ground state is in some doubt; see the notes after the results.", "structure": {"cell": {"a": 7.879, "c": 4.399}, "sites": [["Ca", "3f", 0.4035, 0, 0], ["Mg", "3g", 0.7631, 0, 0.5], ["In", "2d", "1/3", "2/3", 0.5]], "relaxed_in": "r²SCAN", "starting_structure": "a calculated one from the Alexandria database"}, "values": {"mean_charges_e": {"Ca": 1.31, "Mg": 0.37, "In": -2.51}, "mean_basin_volumes_Å3": {"Ca": 16.8, "Mg": 25.8, "In": 54.3}}, "ground_state": {"method": "r²SCAN", "program": "our DFT code", "energy_above_hull_meV_per_atom": 99, "magnetic_order": "ferromagnetic", "kind_of_order_is_decided_in_this_method": false}, "notes_on_the_results": {"notes": ["The remaining notes are on the crystal's structure and ground state.", "The magnetic order is undecided, since the lowest states are too close to rank with confidence. DFT often gives a metal weak moments that the real one lacks, so this one's may not be real."]}, "run_times": {"this_property": ["Our DFT code, r²SCAN single point with Bader charges (8 atoms, 539 k-points, spin-polarised): 2.4 min on 4 vCPUs (AMD EPYC)."]}}